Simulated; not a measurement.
{"property": "formation energy of a vacancy, by several methods", "host": "BeO", "host_structure": "wurtzite", "defect": "neutral vacancy of O", "charge": 0, "unpaired_electrons": 0, "definition": "The energy to take one atom of O out of the crystal and into half a free O₂ molecule in its triplet, which each method calculates in a box of 11 Å at Γ, with no empirical correction. The vacancy was relaxed from one slightly shaken start, and no other form or spin was sought. The neutral state needn't be the stable one.", "in_every_method": "The structures are r²SCAN's, in fixed supercells on the host's r²SCAN lattice, and the other methods' values are at those. A method shares the doubts of those that it builds on. There is no zero-point, thermal or spin–orbit term, and the two functionals have no added dispersion term. The values are for supercells with no spin polarisation, and a state with opposite moments on two parts of the defect can be lower.", "check_against_measurements": "The measured energies are few and unsure, and were converted to these references. Those of O vacancies are in MgO, SrO, BaO, Cu₂O and ThO₂, where ThO₂'s is of an ionised vacancy, and the methods agree far better with each other than with MgO's, BaO's and ThO₂'s. Those of F centres are in CsCl, CsBr and CsI.", "methods": [{"method": "r²SCAN", "program": "dft", "how": "Plane-wave PAW DFT at 520 eV, in 432 sites. The structures were relaxed with Γ alone, and the value is from single points with one mean-value k-point.", "known_error": "It missed 5 measured O vacancies by 0.98 eV on average (at worst 1.89 too low), and 3 F centres by 0.27.", "formation_energy_eV": 8.01}, {"method": "HSE06", "program": "dft", "how": "r²SCAN's value, plus the change from r²SCAN to HSE06 in self-consistent single points, in 144 sites at 520 eV with 2×2×2 k-points.", "known_error": "It missed 5 measured O vacancies by 1.25 eV on average (at worst 2.31 too low), and 3 F centres by 0.53.", "formation_energy_eV": 7.68}, {"method": "RPA+ on r²SCAN's orbitals", "program": "dft", "how": "r²SCAN's value, plus the change from r²SCAN to exact exchange with random-phase correlation and a local short-range correction, evaluated once on r²SCAN's orbitals. That is for the whole cell of 144 sites at 500 eV, without the cores' correlation, at the one k-point (½, ½, 0).", "known_error": "It missed 5 measured O vacancies by 0.90 eV on average (at worst 1.82 too low), and 3 F centres by 0.13.", "formation_energy_eV": 7.97, "each_run_with_its_scf": ["18.1 minutes on 32 vCPUs, with 25 GiB", "16.1 minutes on 32 vCPUs, with 25 GiB", "0.5 minutes on 32 vCPUs, with 3 GiB"]}, {"method": "RPA+ on HSE06's orbitals", "program": "dft", "how": "HSE06's value, plus the change from HSE06 to exact exchange with random-phase correlation and a local short-range correction, evaluated once on HSE06's orbitals. That is for the whole cell of 144 sites at 500 eV, without the cores' correlation, at the one k-point (½, ½, 0).", "known_error": "It missed 5 measured O vacancies by 0.86 eV on average (at worst 1.76 too low), and 3 F centres by 0.12.", "formation_energy_eV": 8.03, "each_run_with_its_scf": ["20.6 minutes on 32 vCPUs, with 30 GiB", "19.9 minutes on 32 vCPUs, with 31 GiB", "1.1 minutes on 32 vCPUs, with 3 GiB"]}, {"method": "CCSD(T) embedded in RPA+", "program": "dft", "how": "The value in RPA+ on HSE06's orbitals, plus the change when coupled cluster with singles, doubles and perturbative triples replaces it for 8 electrons on and around 1 O and 4 Be in the perfect crystal, and for the same region with its defect, in the same cell and at the same k-point. It keeps about 8 to 11 virtual natural orbitals for each occupied one, with an MP2 correction for more. The rest of the crystal stays in RPA+. The molecule is wholly in CCSD(T).", "known_error": "It missed 5 measured O vacancies by 0.84 eV on average (at worst 1.71 too low), and 3 F centres by 0.05. More virtual orbitals raised MgO's by 0.03 eV, but a Schottky pair's in NaCl by 0.27. No larger region was tried, and it could move a value by tenths of an eV.", "formation_energy_eV": 8.15, "each_run_with_its_scf_and_rpa": ["29.1 minutes on 32 vCPUs, with 30 GiB", "29.1 minutes on 32 vCPUs, with 31 GiB", "1.1 minutes on 32 vCPUs, with 3 GiB", "3.3 minutes on 32 vCPUs, with 8 GiB"]}], "warnings_in_those_runs": {"correlation_precision": "With these settings, the correlated method runs partly below double precision."}, "structures": {"about": "r²SCAN's places in the smaller cell, in Å, of the atoms near the change, in the perfect crystal and then with each defect. A star marks CCSD(T)'s region.", "unit_cell_ang": [[2.69, 0.0, 0.0], [-1.345, 2.33, 0.0], [0.0, 0.0, 4.37]], "supercell_ang": [[0.0, 9.319, 0.0], [-8.071, -4.66, 0.0], [0.0, 0.0, 13.109]], "atoms": ["O* 0.00 0.00 0.00 → absent", "Be* -1.35 -0.78 0.53 → -1.31 -0.76 0.51", "Be* 0.00 1.55 0.53 → 0.00 1.51 0.51", "Be* 1.35 -0.78 0.53 → 1.31 -0.76 0.51", "Be* 0.00 0.00 -1.65 → 0.00 0.00 -1.61", "O -1.35 -0.78 2.18 → -1.34 -0.78 2.17", "O 1.35 -0.78 2.18 → 1.34 -0.78 2.17", "O 0.00 1.55 2.18 → 0.00 1.55 2.17", "O -1.35 -0.78 -2.18 → -1.34 -0.77 -2.18", "O 0.00 1.55 -2.18 → 0.00 1.55 -2.18", "O 1.35 -0.78 -2.18 → 1.34 -0.77 -2.18", "O -2.69 0.00 0.00 → -2.68 0.00 0.00", "O -1.35 2.33 0.00 → -1.34 2.32 0.00", "O -1.35 -2.33 0.00 → -1.34 -2.32 0.00", "O 1.35 2.33 0.00 → 1.34 2.32 0.00", "O 1.35 -2.33 0.00 → 1.34 -2.32 0.00", "O 2.69 0.00 0.00 → 2.68 0.00 0.00", "Be 0.00 0.00 2.72 → 0.00 0.00 2.70", "Be -2.69 1.55 0.53 → -2.69 1.55 0.53", "Be 2.69 1.55 0.53 → 2.69 1.55 0.53", "Be 0.00 -3.11 0.53 → 0.00 -3.10 0.53", "Be -2.69 0.00 -1.65 → -2.69 0.00 -1.65", "Be -1.35 2.33 -1.65 → -1.34 2.33 -1.65", "Be -1.35 -2.33 -1.65 → -1.34 -2.33 -1.65", "Be 1.35 2.33 -1.65 → 1.35 2.33 -1.65", "Be 1.35 -2.33 -1.65 → 1.34 -2.33 -1.65", "Be 2.69 0.00 -1.65 → 2.69 0.00 -1.65"]}, "run_times": ["r²SCAN relaxation of the crystal, in the DFT code (4 atoms): 8 s on 16 vCPUs (AMD EPYC).", "r²SCAN relaxation, in the DFT code, 3 runs (2 to 431 atoms): 8 to 49 s each on 16 vCPUs (AMD EPYC).", "r²SCAN single point, in the DFT code, 5 runs (2 to 432 atoms): 11 to 54 s each on 16 vCPUs (AMD EPYC).", "HSE06 single point, in the DFT code, 3 runs (2 to 144 atoms): 15 to 90 s each on 16 vCPUs (AMD EPYC).", "RPA+ single point on r²SCAN's orbitals, in the DFT code, 2 runs (143 to 144 atoms): 971 to 1,089 s each on 32 vCPUs (AMD EPYC).", "RPA+ single point, in the DFT code, 2 runs (2 atoms): 34 to 67 s each on 32 vCPUs (Intel Xeon).", "RPA+ single point on HSE06's orbitals, in the DFT code, 2 runs (143 to 144 atoms): 1,198 to 1,240 s each on 32 vCPUs (AMD EPYC).", "CCSD(T) within RPA+ single point on HSE06's orbitals, in the DFT code, 2 runs (143 to 144 atoms): 1,744 to 1,749 s each on 32 vCPUs (AMD EPYC).", "CCSD(T) within RPA+ single point, in the DFT code (2 atoms): 201 s on 32 vCPUs (Intel Xeon)."]}